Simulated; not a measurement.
{"subject": "Segregation of Ta to the coincidence interface of Ir(111) with N-terminated TiN(111)", "series": ["Guests at the coincidence interface of Ir(111) with N-terminated TiN(111), in which the guest changes", "Ta at the interfaces of Ir (fcc), in which the other material or the faces that meet changes"], "method": "Plane-wave PAW r²SCAN in our DFT code, at a cutoff of 570 eV, with no spin–orbit coupling, zero-point energy or entropy. The periodic cell has 184 sites and one guest for every 1.02 nm² of the interface, 10.9 Å from its images. Its size is fixed, and its second interface, whose atoms are held, is 12.8 Å away across the Ir. The learned potential PET-MAD proposed forms at the interface from 44 starts. r²SCAN relaxed 6 of those forms, mostly the likeliest to be lowest. The perfect crystal, in a cell of 108 sites, was searched likewise. The starts had the guest both on sites and in holes, and an atom that it replaces goes to the perfect crystal. A guest beside a vacancy wasn't tried, and a large one may lie lower there. Nor was it tried on the sites of the TiN or inside that, where it may lie lower. Relaxations ran to 0.015 eV/Å, looser than the program's default, on 4 k-points with a Gaussian smearing of 0.25 eV. Each energy is a single point on 25 k-points, at a smearing of 0.15 eV, with a search for lower electronic states, extrapolated to no smearing. In those the program solves a few k-points and interpolates to the rest, which isn't its default, and the search's trials take a coarser mesh. The other cells' meshes are about as dense. The other methods are such single points on r²SCAN's lowest structures, scaled to their own volume of Ir: PBEsol (480 eV, lengths × 0.9959) and RPBE (480 eV, lengths × 1.011). Neighbours are an element's atoms up to 1.25 times as far as its nearest. A segregation energy is a form's energy less that of the guest's lowest form in the perfect crystal, so a negative one means that the interface binds it. Whether the guest would dissolve or precipitate isn't tested.", "known_errors": "In our tests on 6 cases at interfaces, twice the area moved the lowest segregation energy by 0.04 eV on average (8% of the mean size, and at most 0.11 eV), and the change in the work of separation by 0.07 eV on average (8% of the mean size, and at most 0.18 eV). Harder searches on other potentials found a form over 0.05 eV lower, in the bulk or at the interface, in none of 20 random cases, and on the faces in 4 of 20. None of those tests had a compound wire or SiO2. ", "lab_check": "Too few measurements could be compared to pass or fail our segregation energies at interfaces. Against the only one, a loosely measured enthalpy at Al's interface with Al₂O₃, r²SCAN bound the guest too weakly, by 57% of the measured size.", "clean_interface": {"method": "r²SCAN", "surface_cells_of_wire_and_partner": [16, 13], "angle_between_their_shortest_lattice_vectors_deg": 13.9, "wire_strain_percent": 0, "partner_principal_strains_percent": [0.8, 0.8], "wire_thickness_A": 12.8, "partner_thickness_A": 8.9, "wire_atoms_in_a_full_layer": 16, "wire_atoms_added_at_the_interface": -3, "wires_outer_layers": [{"atoms": 13, "spacing_from_the_partners_first_layer_A": 1.87}], "pairs_across_the_interface": {"Ir-N": {"shortest_A": 1.98, "within_2.54_A": {"pairs_per_nm2": 12.7, "mean_A": 2.0}}, "Ir-Ti": {"shortest_A": 2.95, "within_3.61_A": {"pairs_per_nm2": 29.3, "mean_A": 3.27}}}, "work_of_separation_J_m2": 2.52, "parted_face": "The faces keep the interface's own arrangement or number of atoms, so they aren't both perfect.", "work_of_adhesion_against_a_perfect_face_J_m2": 1.86, "work_of_parting_one_layer_within_the_wire_J_m2": 4.74, "found_by": "learned potentials' searches over translations and the number of the wire's atoms, with the lowest forms relaxed in r²SCAN. The orientation and termination were chosen, and the interface was kept sharp."}, "in_the_perfect_crystal": [{"form": "in place of Ir", "r²SCAN": {"site_without_the_guest": {"neighbours": "12 Ir at a mean 2.72 Å", "Voronoi_volume_A3": 14.2}, "guest_to_neighbours_A": {"Ir": [2.72, 2.72, 2.72, 2.72, 2.72, 2.72, 2.72, 2.72, 2.72, 2.72, 2.72, 2.72]}, "guest_Voronoi_volume_A3": 14.2, "largest_move_of_the_host_A": 0.03, "guest_Bader_charge_e": 1.77, "guest_Hirshfeld_moment_muB": 0.0}, "PBEsol": {"guest_Hirshfeld_moment_muB": 0.0}, "RPBE": {"guest_Hirshfeld_moment_muB": 0.0}}], "at_the_interface": [{"form": "interstitial, 0.5 Å from the plane", "such_places_per_nm2": 0.98, "r²SCAN": {"nearest_site_of_the_clean_cell_A": 2.16, "guest_to_neighbours_A": {"N": [2.1, 2.12, 2.29], "Ir": [2.62, 2.65, 2.68, 2.86, 2.94, 2.97, 3.04, 3.08]}, "guest_Voronoi_volume_A3": 13.5, "largest_move_of_the_host_A": 0.3, "guest_Bader_charge_e": 2.02, "guest_Hirshfeld_moment_muB": 0.0, "segregation_energy_eV": -1.21}, "PBEsol": {"guest_Hirshfeld_moment_muB": 0.0}, "RPBE": {"guest_Hirshfeld_moment_muB": 0.0}}, {"form": "interstitial, 0.7 Å from the plane", "such_places_per_nm2": 0.98, "r²SCAN": {"nearest_site_of_the_clean_cell_A": 2.13, "guest_to_neighbours_A": {"N": [2.1, 2.16], "Ir": [2.61, 2.65, 2.68, 2.83, 2.83, 2.83, 2.85, 2.92]}, "guest_Voronoi_volume_A3": 13.4, "largest_move_of_the_host_A": 0.28, "guest_Bader_charge_e": 1.96, "guest_Hirshfeld_moment_muB": 0.0, "segregation_energy_eV": -0.84}}, {"form": "interstitial, 0.6 Å from the plane", "such_places_per_nm2": 0.98, "r²SCAN": {"nearest_site_of_the_clean_cell_A": 2.25, "guest_to_neighbours_A": {"N": [2.19, 2.21, 2.23], "Ir": [2.59, 2.59, 2.6, 2.87, 2.89, 2.9, 2.96, 2.96, 3.0], "Ti": [2.73]}, "guest_Voronoi_volume_A3": 12.7, "largest_move_of_the_host_A": 0.23, "guest_Bader_charge_e": 1.98, "guest_Hirshfeld_moment_muB": 0.0, "segregation_energy_eV": -0.67}}, {"form": "in place of Ir, 0.9 Å from the plane", "such_places_per_nm2": 0.98, "r²SCAN": {"site_without_the_guest": {"neighbours": "1 N at a mean 2.01 Å and 7 Ir at a mean 2.72 Å", "Voronoi_volume_A3": 15.1}, "guest_to_neighbours_A": {"N": [2.01, 2.39], "Ir": [2.68, 2.72, 2.73, 2.73, 2.74, 2.83, 2.94, 3.18]}, "guest_Voronoi_volume_A3": 14.4, "largest_move_of_the_host_A": 0.25, "guest_Bader_charge_e": 1.99, "guest_Hirshfeld_moment_muB": 0.0, "segregation_energy_eV": -0.64}}, {"form": "in place of Ir, 0.9 Å from the plane", "such_places_per_nm2": 0.98, "r²SCAN": {"site_without_the_guest": {"neighbours": "1 N at a mean 1.98 Å and 7 Ir at a mean 2.71 Å", "Voronoi_volume_A3": 15.8}, "guest_to_neighbours_A": {"N": [1.98], "Ir": [2.58, 2.67, 2.67, 2.73, 2.8, 2.8, 2.88]}, "guest_Voronoi_volume_A3": 15.7, "largest_move_of_the_host_A": 0.12, "guest_Bader_charge_e": 1.95, "guest_Hirshfeld_moment_muB": 0.0, "segregation_energy_eV": -0.6}}, {"form": "in place of Ir, 0.9 Å from the plane", "such_places_per_nm2": 0.98, "r²SCAN": {"site_without_the_guest": {"neighbours": "1 N at a mean 2.04 Å and 6 Ir at a mean 2.70 Å", "Voronoi_volume_A3": 15.8}, "guest_off_that_site_A": 0.51, "guest_to_neighbours_A": {"N": [2.05, 2.19], "Ir": [2.63, 2.66, 2.86, 2.89, 2.91, 2.92, 2.93]}, "guest_Voronoi_volume_A3": 14.4, "largest_move_of_the_host_A": 0.21, "guest_Bader_charge_e": 1.99, "guest_Hirshfeld_moment_muB": 0.0, "segregation_energy_eV": -0.51}}], "lowest_form": {"segregation_energy_eV": {"r²SCAN": -1.21, "RPBE": -1.03}, "second_code": "On the same structures and the relaxations' k-points, VASP's r²SCAN differs from our DFT code's by +0.011 eV, or 0.9% of the value."}, "cohesion": {"method": "The cell is parted between its two materials by 13 Å of vacuum, with a dipole correction, and relaxed. The change in the work of separation is the guest's energy on the faces less that in its lowest form at the interface (Rice and Wang's measure), so a positive one strengthens it and a negative one embrittles it. This is ideal brittle parting, with no plasticity, and it matters only as far as the guest gathers there. r²SCAN relaxed 10 of the potential's forms on the faces. The two materials stay joined at the cell's second interface.", "lab_check": "This sort missed its lab check, of the sign of a guest's effect on adhesion. With the guest in the lowest form that counted on either face, r²SCAN (in some cases r²SCAN+rVV10) had the right sign in 12 of 13 cases where it lowers a measured adhesion, and in 6 of 11 where it raises one (3 of 11 before we found values on oxides' faces unsound, and stopped counting them). With the guest kept on the wire's face those were 9 of 13 and 9 of 11. Most of the measurements are loose, and a bare face can be far more reactive than a real one.", "with_the_guest_on_the_face_of_the_wire": {"form": "added, in the outermost plane of the face of Ir", "r²SCAN": {"guest_to_neighbours_A": {"Ir": [2.7, 2.7, 2.71, 2.72, 2.72, 2.73, 2.73, 2.74, 2.74]}, "largest_move_of_the_host_A": 0.1, "guest_Bader_charge_e": 1.63, "guest_Hirshfeld_moment_muB": 0.0, "change_in_work_function_eV": -0.01, "segregation_energy_eV": -0.88}, "PBEsol": {"guest_Hirshfeld_moment_muB": 0.0}, "RPBE": {"guest_Hirshfeld_moment_muB": 0.0}, "change_in_work_of_separation_eV_per_guest": {"r²SCAN": 0.33, "RPBE": 0.27}, "at_this_coverage": {"r²SCAN": {"J_m2": 0.05, "percent_of_the_clean_work": 2.0}}}, "with_the_guest_on_the_face_of_the_other_material": {"form": "added, 1.1 Å beyond the outermost plane of the face of TiN", "r²SCAN": {"guest_to_neighbours_A": {"N": [1.87, 1.87, 1.87]}, "largest_move_of_the_host_A": 0.33, "guest_Bader_charge_e": 2.22, "guest_Hirshfeld_moment_muB": 0.0, "change_in_work_function_eV": -2.41, "segregation_energy_eV": 0.46}, "PBEsol": {"guest_Hirshfeld_moment_muB": 0.0}, "RPBE": {"guest_Hirshfeld_moment_muB": 0.15}, "change_in_work_of_separation_eV_per_guest": {"r²SCAN": 1.67, "RPBE": 1.32}, "at_this_coverage": {"r²SCAN": {"J_m2": 0.26, "percent_of_the_clean_work": 10.4}}}}, "structure": {"about": "The lowest form at the interface, relaxed in r²SCAN, in Å, from the guest outwards. The interface is normal to z.", "cell": [[10.875, 0.0, 0.0], [-5.437, 9.418, 0.0], [0.025, 1.084, 21.751]], "atoms": "Ta 0.00 0.00 0.00; N -1.54 0.58 1.31; N 0.54 -1.50 1.40; N 1.22 1.34 1.40; Ir 1.39 2.17 -0.48; Ir 1.08 -2.37 -0.44; Ir -2.63 0.18 -0.45; Ir 2.81 -0.28 -0.44; Ir 1.25 0.66 -2.57; Ir -1.73 -2.38 -0.41; Ti -1.15 -1.10 2.55; Ir -0.17 -1.62 -2.56; Ti 1.80 -0.30 2.44; Ir -1.44 0.74 -2.62; Ti -0.38 1.96 2.42; N -2.33 -2.28 1.51; N 0.11 0.15 3.73; N 3.42 -0.82 1.41; N -0.71 3.58 1.39; Ir -0.11 3.01 -2.59; Ir 2.60 -1.67 -2.60; Ti -3.22 1.06 2.33; Ti 0.98 -3.20 2.41; Ir -2.89 -1.60 -2.56; Ti 2.54 2.57 2.40; Ir -0.20 4.38 -0.40; Ir 4.06 2.24 -0.43; N -2.82 -0.56 3.72; N -0.72 -2.76 3.76; Ir -0.18 -4.71 -0.43; N -0.27 -4.47 1.54; N -4.54 -0.11 1.45; N 2.64 -3.72 1.39; N 2.20 -2.02 3.72; Ir 2.62 3.04 -2.60; Ir -4.11 2.42 -0.44; N -1.99 2.33 3.71; Ir 3.99 0.69 -2.59; N -3.67 2.77 1.48; Ir 1.22 -3.96 -2.57; N 3.02 0.88 3.75; N 0.93 3.05 3.73; Ir -2.80 3.11 -2.59; Ir -4.13 0.77 -2.58; N 4.23 2.10 1.55; Ir -1.53 -3.98 -2.59; Ir 1.23 -0.86 -4.80; Ti -4.05 -1.82 2.38; Ti -1.93 -3.97 2.42; Ir -0.11 1.49 -4.81; N 2.22 4.29 1.54; Ir -1.49 -0.85 -4.80; Ti -1.54 0.65 4.91; Ti 3.87 -2.49 2.41; Ti 0.54 -1.57 4.94; Ir 2.52 4.57 -0.42; Ti -2.42 4.03 2.37; Ti 4.68 0.37 2.41; Ti 1.34 1.33 4.94; Ir 2.62 -4.61 -0.43; Ir -5.35 -0.06 -0.41; Ti 0.51 4.78 2.42; Ir 2.62 1.50 -4.81; Ir -0.13 -3.22 -4.81; Ir -2.83 1.51 -4.83; Ti -2.41 -2.27 4.93; Ti 3.42 -0.82 4.95; Ir 5.29 -1.64 -2.58; Ti -0.72 3.57 4.93; Ir 3.97 -4.00 -2.58; Ir 3.95 -0.87 -4.80; Ir 1.25 3.84 -4.81; N -1.15 -1.07 6.09; Ir -1.47 3.85 -4.80; Ir 2.59 -3.22 -4.80; N -4.92 1.61 3.74; N -0.31 1.84 6.12; N 1.79 -0.34 6.14; Ir -2.85 -3.20 -4.80; Ir -4.20 -0.85 -4.80; N 5.55 -2.94 1.40; N 5.12 -1.29 3.72; Ti -4.50 -0.08 4.89; Ti -0.29 -4.43 4.95; Ti -5.33 3.24 2.42; Ti 2.64 -3.72 4.93; Ti -3.61 2.82 4.92; Ir -5.54 3.09 -2.59; Ti 4.27 2.09 4.96; Ti 2.17 4.26 4.96; Ir 6.37 -2.59 -0.40; N -3.23 1.13 6.09; Ir -0.12 -0.08 -7.01; N 0.95 -3.24 6.15; N 4.29 -4.18 3.71; N -4.06 4.51 3.74; N 2.61 2.57 6.16; Ti 0.14 0.06 7.43; Ir -4.19 3.86 -4.81; Ir 2.59 -0.08 -7.02; Ir -5.54 1.50 -4.81; Ir 1.25 2.28 -7.03; Ir -1.47 2.29 -7.02; Ir 1.24 -2.43 -7.04; N -4.10 -1.77 6.09; Ir -1.49 -2.42 -7.01; N -2.00 -3.96 6.13; Ir -2.85 -0.07 -7.02; N 3.86 -2.50 6.15; N -2.41 4.03 6.14; N 4.70 0.41 6.12; N 0.50 4.75 6.13; Ir 5.31 -3.22 -4.80; Ti -2.83 -0.55 7.40; Ti 5.50 -2.95 4.93; Ti -0.79 -2.75 7.47; Ti 2.22 -2.04 7.44; Ti -1.94 2.29 7.44; Ti 0.93 2.97 7.51; Ti 3.10 0.90 7.51; Ir 6.64 -4.01 -2.59; Ir 3.96 -2.43 -7.03; N -1.54 0.57 8.32; Ir -0.11 -4.77 -7.02; Ir -4.19 2.28 -7.04; Ir -4.20 -2.42 -7.03; N 0.49 -1.61 8.39; N 1.36 1.24 8.41; N -5.32 3.30 6.13; N -7.02 3.76 3.78; N 7.21 -3.46 3.75; Ir 2.61 -4.78 -7.04; Ir -2.84 -4.78 -7.01; Ir -5.57 -0.08 -7.03; N -2.48 -2.24 8.33; Ti -4.85 1.69 7.45; Ti 5.13 -1.24 7.47; N -0.72 3.49 8.44; N 3.47 -0.78 8.45; Ir -6.91 3.86 -4.82; Ir 1.20 0.74 -9.21; Ir -0.14 -1.61 -9.25; Ir -1.50 0.73 -9.24; N -4.45 -0.02 8.33; N -3.57 2.83 8.39; Ti 4.27 -4.22 7.44; Ti -4.08 4.53 7.45; N 2.08 4.31 8.42; N 4.38 2.16 8.42; N 2.61 -3.71 8.61; Ir 2.56 -1.66 -9.25; Ir -0.11 3.10 -9.25; Ir -2.84 -1.64 -9.26; Ir 5.33 -4.78 -7.04; Ir 3.94 0.66 -9.22; Ir 2.65 3.09 -9.21; Ir -6.91 2.28 -7.01; Ir -2.84 3.05 -9.22; Ir 1.23 -3.99 -9.22; Ir -1.45 -3.98 -9.25; Ir -4.22 0.68 -9.25; Ir 1.20 0.39 10.30; Ir -1.49 0.29 10.31; N 5.48 -2.91 8.39; Ir -0.03 -2.03 10.30; Ir -0.16 2.71 10.28; Ir 5.31 -1.67 -9.25; Ir 3.97 -4.00 -9.23; Ti 7.11 -3.44 7.45; Ir -2.74 -2.14 10.31; Ir 2.62 -2.15 10.35; Ir 3.90 0.11 10.28; Ti -7.07 3.83 7.53; Ir -2.94 2.59 10.31; Ir 2.62 2.58 10.46; Ir -4.22 0.17 10.32; Ir -5.53 3.05 -9.25; N -5.79 4.99 8.44; Ir 1.43 4.90 10.31; Ir -1.47 4.95 10.35; Ir 5.39 -2.24 10.31; Ir -5.65 2.45 10.31; Ir 6.72 -4.00 -9.25; Ir -4.15 4.94 10.35; Ir -6.75 4.93 10.29"}, "run_times": ["relaxations with the learned potential PET-MAD, which propose the guest's sites, 3 runs (108 to 184 atoms): 119 to 257 s each on 16 vCPUs (AMD EPYC, Intel Xeon).", "r²SCAN relaxation in our DFT code, 4 runs (108 to 109 atoms): 135 to 554 s each on 8 vCPUs (AMD EPYC).", "r²SCAN single point, with a search for lower electronic states, in our DFT code, 8 runs (108 to 185 atoms): 302 to 4,510 s each on 16 vCPUs (AMD EPYC, Intel Xeon, Intel Xeon 6975P-C).", "r²SCAN single point, with a search for lower electronic states, in our DFT code, 2 runs (108 to 184 atoms): 43 to 96 s each on one H200.", "PBEsol stresses of the perfect crystal, for its lattice, in our DFT code (1 atoms): 5 s on 16 vCPUs (AMD EPYC).", "PBEsol single point, with a search for lower electronic states, in our DFT code, 2 runs (108 to 185 atoms): 134 to 1,132 s each on 16 vCPUs (AMD EPYC, Intel Xeon).", "PBEsol single point, with a search for lower electronic states, in our DFT code, 3 runs (108 to 184 atoms): 21 to 62 s each on one H200.", "RPBE stresses of the perfect crystal, for its lattice, in our DFT code (1 atoms): 5 s on 16 vCPUs (AMD EPYC).", "RPBE single point, with a search for lower electronic states, in our DFT code, 2 runs (108 to 185 atoms): 177 to 822 s each on 16 vCPUs (AMD EPYC).", "RPBE single point, with a search for lower electronic states, in our DFT code, 3 runs (108 to 184 atoms): 22 to 40 s each on one H200.", "r²SCAN relaxation in our DFT code, 12 runs (184 to 185 atoms): 321 to 941 s each on 16 vCPUs (AMD EPYC, AMD EPYC 9755, Intel Xeon).", "r²SCAN relaxation in our DFT code, 14 runs (183 to 185 atoms): 23 to 38 s each on one H100.", "r²SCAN single point, with a search for lower electronic states, in our DFT code, 3 runs (185 atoms): 107 to 119 s each on one H100.", "PBEsol single point, with a search for lower electronic states, in our DFT code, 3 runs (185 atoms): 51 to 56 s each on one H100.", "RPBE single point, with a search for lower electronic states, in our DFT code, 3 runs (185 atoms): 45 to 139 s each on one H100."]}